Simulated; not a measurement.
{"formula": "TlLuTe2", "space_group": "R-3m", "property": "point defect", "of": {"defect": "Te on Tl's site"}, "method": {"name": "r²SCAN+rVV10 supercell at one k-point, searched from several starting structures in PBEsol, corrected for its size, and set against HSE06's band edges", "program": "VASP 6.6.1, with our DFT code for the band edges and the permittivity, and pydefect 0.10.1 for the correction"}, "notes": ["Charges from +3 to −1 were calculated, in a supercell of 48 atoms whose images lie 12.1 Å apart. There, at one mean-value k-point, away from Γ, VASP relaxed 17 defect structures with PBEsol, and then, with r²SCAN+rVV10, the best at each charge that the defect held. A relaxation stops, often at its first step in the second functional, once it is predicted to gain under 4 meV more in the first or 8 meV in the second, and that gain is counted. One that runs out of steps may have up to 50 meV left. The size correction (after Kumagai and Oba) uses a static permittivity of 19 to 23 by axis.", "Only the nearest neighbours are listed, so longer bonds may be left out.", "The remaining notes are on the crystal's structure and ground state.", "Without spin–orbit coupling, a narrow gap in r²SCAN+rVV10 of a compound of Sb, Te, Hg or Tl can be too wide as well as too narrow.", "With spin–orbit coupling a gap in r²SCAN+rVV10 is usually too narrow, so it needn't be nearer the real one than the gap without."], "caution": "Some of these results are doubtful; see the notes after them.", "structure": {"cell": {"a": 4.336, "c": 24.289}, "sites": [["Tl", "3a", 0, 0, 0], ["Lu", "3b", 0, 0, 0.5], ["Te", "6c", 0, 0, 0.2369]], "relaxed_in": "r²SCAN+rVV10", "starting_structure": "a calculated one from the Materials Project"}, "values": {"host_band_gap_eV": 0.96, "stable_charges": [0, -1], "transition_levels": [{"charges": "0/-1", "above_valence_band_eV": 0.01, "below_conduction_band_eV": 0.95, "kind": "shallow acceptor"}], "formation_energy_with_fermi_level_at_valence_band_top_eV": {"0": 0.77, "-1": 0.78}, "formation_energy_with_fermi_level_in_mid_gap_eV": 0.3, "growth_for_these_energies": {"favours_the_defect": "most", "chemical_potentials_from_elements_at_0_K_eV": {"Te": 0.0, "Tl": -0.74}, "in_equilibrium_with": ["elemental Te", "solid Lu₂Te₃ from the Materials Project"]}, "opposite_growth": {"chemical_potentials_from_elements_at_0_K_eV": {"Te": -1.49, "Tl": 0.0}, "in_equilibrium_with": ["elemental Tl", "solid Lu₂Te₃ from the Materials Project"], "adds_to_formation_energy_eV": 2.23}}, "ground_state": {"method": "r²SCAN+rVV10", "program": "our DFT code", "energy_above_hull_meV_per_atom": 0, "magnetic_order": "none"}, "notes_on_the_results": {"notes": ["Aligned by the mean electrostatic potential, HSE06's valence-band top lies 0.07 eV below r²SCAN+rVV10's, and its conduction-band bottom 0.16 eV above r²SCAN+rVV10's, whose gap is 0.73 eV with the supercell's settings. These values leave out spin–orbit coupling, which narrows the ground state's gap by 0.14 eV. Unless it is said below, a deep level stays put while those edges move, so its depth changes by that edge's shift.", "The level (0/−1) is shallow: no deeper state of its hole was found by a search that began in PBEsol, and a hydrogen-like model with a calculated band mass of 0.21 free-electron masses binds it by under 0.01 eV.", "At a charge of −1, it has 2 Te at 2.93 to 2.98 Å and 3 Tl at 3.08 to 3.45 Å, where Tl had 6 Te at 3.43 Å (of which 4 Te are now 3.87 to 4.62 Å away), and lies 1.6 Å off the site.", "With the Fermi level at the valence-band top, the formation energy is 4.51 eV at a charge of +3, 3.37 eV at +2 and 2.12 eV at +1. By these runs those charges are never stable, and in a larger cell the defect may not keep them.", "With the Fermi level less than 0.18 eV below the conduction-band bottom its energy is below zero, so it would form until it had pushed the Fermi level back."], "on_the_method": {"known_error": "This sort of defect wasn't checked systematically, but donors' levels deeper than 0.1 eV were 0.4 eV from measured ones on average, and anion vacancies' 0.6 eV; formation energies were 0.5 eV off for Schottky and Frenkel pairs, nearly all in halides, and a like calculation of neutral oxygen vacancies was 0.8 eV off."}}, "run_times": {"this_property": ["Our DFT code, r²SCAN single point, 2 runs (4 atoms): 6 s (81 k-points) and 7 s (338 k-points) on 4 vCPUs.", "Our DFT code, r²SCAN single point with band energies, 2 runs (4 atoms, 196 k-points): 7 s (bands at 14 k-points) and 10 s (bands at 99 k-points) on 4 vCPUs.", "Our DFT code, HSE06 single point with band energies (4 atoms, 108 k-points, bands at 3 k-points): 43 s on 16 vCPUs (Intel Xeon).", "Our DFT code, r²SCAN single point with band energies (4 atoms, 196 k-points, bands at 4 k-points): 11 s on 4 vCPUs (Intel Xeon).", "Our DFT code, r²SCAN DFPT Γ-point phonons, permittivity and Born charges with their ground state (4 atoms, 108 k-points, 256-point k-mesh for the density and further k-points of its own for the field's response): 3.2 min on 4 vCPUs (Intel Xeon).", "pydefect, finite-size charge corrections, 18 runs: 2 to 3 s each on 4 vCPUs (AMD EPYC), summing to 39 s.", "Its runs, timed or not, include those on the perfect crystal, and any on an element, but not those behind its hull of competing phases."]}}